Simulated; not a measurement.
{"formula": "La2Pt2Ga", "space_group": "C2/c", "property": "optical response and colour of a metal", "method": {"name": "r²SCAN", "program": "dft", "known_error": "In our tests on 21 metals, its reflectance near 633 nm missed the measured one by 4 percentage points in the median, but by 19 to 28 in copper, TiN and AuAl₂, and in an earlier test by 38 in VN."}, "notes": ["The spectrum is that of independent particles, without local fields or spin–orbit coupling. The free electrons' damping isn't calculated, but taken as 0.1 eV. The transitions between bands are smeared by 0.1 eV, and their lifetimes, which would smooth peaks and dips, are left out.", "A reflectance is a flat surface's at normal incidence, and the colour is that of its mirror reflection in daylight. They and ε are means over polarisations. The film is free-standing and has that mean ε, and the sunlight is AM1.5G. The sphere is far smaller than the wavelength, and a value for a range is a mean over photon energy.", "r²SCAN misplaces the f levels of La, so the transitions from or to them are unreliable.", "The lowest plasmon is taken as the first energy at which ε₁ rises through zero with an ε₂ under 2, or under 5 if that zero is sharp. The strongest peak of energy loss can lie far higher. Over 8 eV ε₁ often grazes zero, so the plasmon can be many eV wide, and another zero could have counted. Its energy hasn't been tested against measurement."], "values": {"unscreened_plasma_energy_of_free_electrons_eV": 2.62, "least_unscreened_plasma_energy_over_polarisations_eV": 2.45, "polarisation_of_plasmon_and_onset": "in the direction in which the crystal conducts best", "lowest_plasmon_eV": 12.4, "interband_onset_eV": null, "reflectance_percent": {"450 nm": 42, "550 nm": 51, "633 nm": 60, "650 nm": 60}, "permittivity_at_633_nm": {"ε1": -6.0, "ε2": 19}, "interband_ε2": {"0.5 eV": 74, "0.75 eV": 52, "1 eV": 40, "1.25 eV": 35, "1.5 eV": 28, "2 eV": 18, "3 eV": 10, "5 eV": 9.7}, "plasmonic_quality_−ε1/ε2_at_633_nm": 0.32, "colour_CIELAB": {"L*": 78, "a*": 2, "b*": 10, "C*": 10}, "sunlight_absorbed_by_an_opaque_piece_percent": 42, "daylight_through_a_10_nm_film_percent": 30, "width_of_hyperbolic_range_eV": 0.0, "absorption_of_a_small_sphere_in_water_um2_per_um3": {"400 to 700 nm": 19, "700 to 1350 nm": 4.6}, "mean_interband_ε2_from_800_to_2500_nm": 44}, "structure": {"cell": {"a": 9.959, "b": 5.753, "c": 8.25, "beta": 105.05}, "sites": [["La", "8f", 0.1501, 0.1442, 0.1516], ["Pt", "8f", 0.13, 0.3708, 0.5001], ["Ga", "4e", 0, 0.6542, 0.25]], "relaxed_in": "r²SCAN", "starting_structure": "a calculated one from the Alexandria database"}, "ground_state": {"method": "r²SCAN", "program": "dft", "energy_above_hull_meV_per_atom": 62, "magnetic_order": "none"}, "notes_on_the_results": {"notes": ["The free electrons' plasma energy is 2.62 eV (2.9 at 7° from c, 2.5 along b and 2.5 nearly perpendicular to the bc plane). The plasmon is given for light polarised in the direction in which the crystal conducts best. That polarisation's ε₁ first rises through zero at 2.64 eV, but with an ε₂ of 8.7 that is too damped to count as a plasmon. The lowest zero that is sharp, or has little loss, is the plasmon at 12.40 eV.", "Up to 8 eV, the mean ε₂ of the transitions between bands has a local peak of 13 at 4.0 eV. For light polarised in the direction in which the crystal conducts best, the ε₂ of the transitions between bands is already over 1 at 0.3 eV, the lowest energy that is looked at, so no onset is given. A clear window, in which it stays under 1 just above the plasmon, is looked for only where the plasmon lies under 5 eV.", "At 633 nm, depending on the polarisation, the reflectance runs from 57 to 62%, a contrast of 5 points.", "The absorption of a small sphere of it in water has no strong, clear peak between 0.5 and 5 eV, but rises to 55 μm² per μm³ by 5 eV. The sphere's plasmon needs ε₁ near −3.5 and a small ε₂.", "From 2.63 eV to 4.55 eV, ε₁ is negative for one polarisation and positive for another, and that is the widest of several such stretches. But to count as hyperbolic it has to be larger in size than ε₂ in both, and no such range is 0.05 eV wide. Within that stretch it comes nearest at 3.36 eV, where ε is −2.2 + 11i at 14° from a and 5.3 + 8.4i at 30° from c."]}, "run_times": {"this_property": ["r²SCAN single point with independent-particle optics (10 atoms, 288 k-points, 144-point k-mesh for the optics, 205 bands, k·p interpolation between the k-points): 2.1 min on 16 vCPUs (Intel Xeon)."]}}